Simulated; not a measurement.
{"formula": "Np2Ir3Zn", "space_group": "R-3m", "property": "Bader charges", "method": {"name": "r²SCAN, with Bader's analysis of the density", "program": "our DFT code", "known_error": "In our tests on over 100 crystals, our DFT code's and VASP's mean charges of an element differed by 0.01 e in the median, and by about 0.3 e at most, in perchlorates, where our DFT code's match a calculation with all the electrons."}, "notes": ["A Bader charge is not an oxidation state: in a salt it's usually smaller, and in an alloy it also counts how the atoms share the space.", "Our own script averages the atoms' charges, and gives any maximum of the density on a bond between two like atoms of a non-metal or metalloid to those atoms.", "Electrons between the atoms, as in an electride, count as an atom's unless the density has a maximum there.", "The values leave out spin–orbit coupling.", "The remaining notes are on the crystal's structure and ground state.", "A partly filled 5f shell has several states in r²SCAN, and a calculation can end in one that is up to 0.1 eV per atom above the lowest, with another gap and another ranking of the magnetic orders. In our tests, r²SCAN's volumes for metals with moments on uranium, plutonium or americium ran from 6% too small to 15% too large.", "The ground state's moments on neptunium are the spins alone, without the orbital moments that spin–orbit coupling brings. The real moments on neptunium, and their order, may be quite different, and in many such metals they vanish.", "DFT can miss strong correlation in the 5f bands of neptunium, so the real states at the Fermi level may be quite different.", "r²SCAN can give a metal moments that are too large, or that the real one lacks, and can choose the wrong order."], "structure": {"cell": {"a": 5.533, "c": 12.143}, "sites": [["Np", "6c", 0, 0, 0.3736], ["Ir", "9d", 0.5, 0, 0.5], ["Zn", "3a", 0, 0, 0]], "relaxed_in": "r²SCAN", "starting_structure": "a calculated one from the Alexandria database"}, "values": {"mean_charges_e": {"Np": 1.34, "Ir": -0.99, "Zn": 0.29}, "mean_basin_volumes_Å3": {"Np": 18.8, "Ir": 19.4, "Zn": 11.5}}, "ground_state": {"method": "r²SCAN", "program": "our DFT code", "energy_above_hull_meV_per_atom": 0, "magnetic_order": "ferromagnetic"}, "run_times": {"this_property": ["Our DFT code, r²SCAN single point with Bader charges (6 atoms, 1,024 k-points, spin-polarised): 2.7 min on 4 vCPUs (Intel Xeon)."]}}